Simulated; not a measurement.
{"formula": "KTaO3", "space_group": "Pm-3m", "property": "band gap", "method": {"name": "HSE06, without phonons or spin–orbit coupling, but for the values that name the coupling", "program": "dft", "known_error": "In our tests on 25 oxides of early transition metals to which it gave 2 to 4 eV, HSE06 missed the measured gap, mostly an edge of absorption, by 0.4 eV on average, and was usually too wide."}, "notes": ["The change that spin–orbit coupling makes to the gap is from HSE06 made self-consistent with it."], "caution": "The crystal's structure or ground state is in some doubt; see the notes after the results.", "values": {"band_gap_eV": 3.58, "gap_type": "indirect", "valence_top_at": "R", "conduction_bottom_at": "Γ", "least_direct_gap_eV": 4.24, "least_direct_gap_at": "Γ", "band_gap_with_spin_orbit_eV": 3.45, "least_direct_gap_with_spin_orbit_eV": 4.03}, "measured": ["The measured band gap is 3.55 eV, an indirect gap, at room temperature, by spectroscopic ellipsometry, on a bulk crystal, taken here to be of the form with space group Pm-3m (Tyunina et al., Science and Technology of Advanced Materials, 2015).", "The measured least direct gap is 4.35 eV, at an unstated temperature, by spectroscopic ellipsometry, on a single crystal (Jellison et al., Physical Review B, 2006).", "A measured gap includes the effects of vibrations and of spin–orbit coupling, which usually narrow it, and an optical one is lower again by the exciton's binding. Where the gap is indirect, a value that isn't said to be direct or indirect may be the lowest direct gap.", "Measured: band gap 3.5 eV (powder, diffuse reflectance).", "Measured: band gap 3.5 eV (perovskite).", "Measured: band gap 3.6 eV (perovskite).", "Measured: smallest direct gap 4.15 eV (295 K, spectroscopic ellipsometry)."], "structure": {"cell": {"a": 3.99}, "sites": [["K", "1a", 0, 0, 0], ["Ta", "1b", 0.5, 0.5, 0.5], ["O", "3c", 0, 0.5, 0.5]], "relaxed_in": "r²SCAN", "starting_structure": "a calculated one from the Open Quantum Materials Database"}, "ground_state": {"method": "r²SCAN", "program": "dft", "energy_above_hull_meV_per_atom": 0, "band_gap_eV": 2.63, "band_gap_with_spin_orbit_eV": 2.48, "magnetic_order": "none"}, "notes_on_the_results": {"notes": ["The remaining notes are on the crystal's structure and ground state.", "The crystal's relaxation began in space group P4mm with 5 atoms in the primitive cell, and ended within 0.03 Å of the higher symmetry of space group Pm-3m.", "Learned potentials relaxed some other structures of this formula and put them higher, and DFT didn't calculate them, so one may still be lower."]}, "run_times": {"this_property": ["HSE06 single point, 2 runs (5 atoms): 4 s (54 k-points) and 5 s (128 k-points) on 16 vCPUs (Intel Xeon).", "HSE06+SOC single point (5 atoms, 54 k-points): 8 s on 16 vCPUs (Intel Xeon).", "Together these used 4.5 vCPU-minutes."]}}